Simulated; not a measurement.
{"formula": "NaCeSe2", "space_group": "R-3m", "property": "electric field gradients and quadrupole couplings", "method": {"name": "r²SCAN+rVV10", "program": "dft", "known_error": "In our tests on 74 crystals, none a known magnet or with a U, 83 quadrupole couplings lay typically 10% from the measured ones, but small ones can be far off, and in four salts with nearly degenerate d orbitals Fe's Mössbauer splittings were mostly 1.6 to 3 times too large."}, "notes": ["The gradients are for atoms at rest. Vzz is the tensor's principal value of largest size.", "Spin–orbit coupling is left out, which can move the gradients at and beside Ce. In our tests it moved some heavy elements' by next to nothing, and Bi's in Bi₂Se₃ by over half.", "The gradients are those of the magnetic state, whose order, uneven filling of the orbitals or slight distortion can give a site a gradient or an asymmetry that the structure's symmetry forbids. Where it makes a site's atoms differ, the largest is given.", "The remaining notes are on the crystal's structure and ground state.", "r²SCAN leaves the 4f electron of trivalent Ce at the Fermi level, which can make an insulator a metal. A partly filled 4f shell has several states in r²SCAN, and a calculation can end in one that is up to 0.1 eV per atom above the lowest.", "r²SCAN+rVV10 can choose the wrong magnetic order, or give one to a crystal that really has none."], "caution": "The crystal's structure or ground state is in some doubt; see the notes after the results.", "values": {"sites": {"Na": {"Vzz_1e21_V_per_m2": 0.0}, "Ce": {"Vzz_1e21_V_per_m2": null}, "Se": {"Vzz_1e21_V_per_m2": 0.043, "asymmetry": 0.0}}}, "structure": {"cell": {"a": 4.301, "c": 20.525}, "sites": [["Na", "3a", 0, 0, 0], ["Ce", "3b", 0, 0, 0.5], ["Se", "6c", 0, 0, 0.2467]], "relaxed_in": "r²SCAN+rVV10", "starting_structure": "a calculated one from the Materials Project"}, "ground_state": {"method": "r²SCAN+rVV10", "program": "dft", "energy_above_hull_meV_per_atom": 0, "magnetic_order": "ferromagnetic", "kind_of_order_is_decided_in_this_method": false}, "notes_on_the_results": {"notes": ["In 10²¹ V/m², Vzz comes out as +2.77 (asymmetry 0.00) at Ce. That isn't given as a value, since the f shell may be partly filled, and this calculation can't be relied on for which of its orbitals are filled.", "At Na, Vzz is under 0.005 in size, and is counted as zero.", "The remaining notes are on the crystal's structure and ground state.", "The magnetic order is undecided, since the lowest states are too close to rank with confidence.", "The gap depends on the order: in r²SCAN+rVV10 and on the same k-points, another state, with opposed spins and no net moment, has a gap that is 0.09 eV wider.", "Beside the open 4f shell of trivalent Ce, the gap in r²SCAN+rVV10 usually opens at the 4f levels, and one of this size was typically a third of HSE06's in our tests."]}, "run_times": {"this_property": ["r²SCAN+rVV10 single point with electric field gradients (4 atoms, 512 k-points, spin-polarised): 41 s on 4 vCPUs (AMD EPYC)."]}}